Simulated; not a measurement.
{"formula": "Ca8Ag2Bi", "space_group": "C2/m", "property": "relaxed structure and formation energy", "method": {"name": "r²SCAN", "program": "dft", "known_error": "On alloys and other crystals with few anions or none in our tests, it missed measured formation enthalpies by 0.05 eV per atom and volumes by 1.5% on average. Its competing phases and elements may have used any of our builds. Put on one zero, their energies agreed within 0.13 meV per atom in nine of ten, but about one magnetic run in fifty ended in another state."}, "notes": ["A learned potential took the relaxation's first steps, and DFT finished it. No distortion of lower symmetry was looked for, except any that an order of spins or orbitals brings, so the crystal may be unstable against one.", "The values with spin–orbit coupling rest on a further run, with no atom moved. All the others leave it out.", "The hull is built from a list of measured and predicted phases of these elements, in the same method. Most of those were relaxed by a learned potential and then loosely by DFT, which in a few left the potential's cell as it was.", "In our tests the cohesive energies of 22 transition metals missed by 0.4 eV per atom on average, and a compound carries its elements' errors in proportion.", "Without spin–orbit coupling, which lowers free atoms of Tl, Pb, Bi and Po, the cohesive energy is too high.", "The states at the Fermi level are averaged over about 0.1 eV.", "A label such as Ca1 counts that element's sites, in the structure's order.", "The formation energy is relative to fcc Ca, fcc Ag and rhombohedral Bi.", "Our list of phases has no other structure of this formula, so none was compared."], "values": {"formation_energy_eV_per_atom": -0.279, "energy_above_hull_meV_per_atom": 105, "cohesive_energy_eV_per_atom": 2.52, "band_gap_eV": 0.0, "states_at_fermi_level_per_eV_per_atom": 0.6, "unenhanced_sommerfeld_coefficient_mJ_per_K2_per_mol_of_atoms": 1.42, "density_g_per_cm3": 3.33, "volume_Å3_per_atom": 33.78, "magnetic_order": "none", "formation_energy_with_spin_orbit_eV_per_atom": -0.271, "band_gap_with_spin_orbit_eV": 0.0, "states_at_fermi_level_with_spin_orbit_per_eV_per_atom": 0.61, "dimensions_of_bonding": 3, "is_polar": false, "nearest_neighbours_Å": {"Ca–Ag": 3.07, "Ca–Bi": 3.37}, "neighbours": {"Ca1": "2 Ag at 3.07 Å, 1 Bi at 3.37 Å and 8 Ca at 3.68 to 4.12 Å", "Ca2": "2 Ag at 3.21 Å, 1 Bi at 3.48 Å and 8 Ca at 3.56 to 4.12 Å", "Ca3": "2 Ag at 3.10 and 3.18 Å (107° apart), 8 Ca at 3.67 to 3.91 Å and 2 Bi at 3.86 and 3.91 Å", "Ag": "8 Ca at 3.07 to 3.21 Å [square antiprism]", "Bi": "12 Ca at 3.37 to 3.91 Å [cuboctahedron]"}, "lowest_mixture_of_other_formulas": [{"formula": "Ca3Ag", "space_group": "Pnma", "share_of_atoms": 0.727, "formation_energy_eV_per_atom": -0.178, "structure_is_by_analogy": true}, {"formula": "Ca2Bi", "space_group": "I4/mmm", "share_of_atoms": 0.273, "formation_energy_eV_per_atom": -0.932, "structure_is_from": "the Materials Project"}], "energy_above_that_mixture_meV_per_atom": 105}, "structure": {"cell": {"a": 9.449, "b": 14.168, "c": 5.746, "beta": 104.97}, "sites": [["Ca", "4g", 0, 0.2375, 0], ["Ca", "4i", 0.3803, 0, 0.1941], ["Ca", "8j", 0.2013, 0.1307, 0.5913], ["Ag", "4h", 0, 0.3135, 0.5], ["Bi", "2a", 0, 0, 0]], "relaxed_in": "r²SCAN", "before_relaxation": {"source": "a calculated one from the Alexandria database", "space_group": "C2/m", "cell": {"a": 9.451, "b": 14.16, "c": 5.817, "beta": 105.62}, "sites": [["Ca", "4g", 0, 0.2374, 0], ["Ca", "4i", 0.3799, 0, 0.1917], ["Ca", "8j", 0.2009, 0.1296, 0.5898], ["Ag", "4h", 0, 0.3139, 0.5], ["Bi", "2a", 0, 0, 0]]}}, "notes_on_the_results": {"notes": ["No lower state came from starting with parallel or opposed spins. The relaxation ended with a net 0.06 μB in its cell of 11 atoms, which counts as only a trace, so the final run had no spin."]}, "run_times": {"relaxation_and_ground_state": ["The learned potential PET-MAD, first guess at the structure, which DFT may not use (11 atoms): 11 s on 4 vCPUs (Intel Xeon).", "r²SCAN single point, 3 runs (11 atoms): from 12 s (96 k-points, light settings) to 33 s (24 k-points, spin-polarised) on 4 vCPUs (AMD EPYC), summing to 58 s.", "r²SCAN single point, 9 runs: from 9 s to 47 s (both of those: 11 atoms, 96 k-points, spin-polarised, light settings) on 16 vCPUs, summing to 3.4 min.", "r²SCAN relaxation (11 atoms, 120 k-points, spin-polarised, 6 steps): 93 s on 16 vCPUs (AMD EPYC).", "r²SCAN single point with band energies (11 atoms, 150 k-points, bands at 200 k-points): 23 s on 16 vCPUs (AMD EPYC).", "r²SCAN single point with density of states (11 atoms, 54 k-points, 432-point k-mesh for the density of states): 24 s on 16 vCPUs (Intel Xeon).", "r²SCAN+SOC single point with density of states (11 atoms, 54 k-points, 432-point k-mesh for the density of states): 62 s on 16 vCPUs (AMD EPYC).", "Together these used 1.9 vCPU-hours."]}}